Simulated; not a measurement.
{"formula": "Cu2(OH)3Cl", "space_group": "Pnma", "property": "a calculation that gave no result", "of": {"calculation": "Bader's analysis"}, "method": {"name": "Bader's analysis, for the crystal as relaxed in r²SCAN+U (U = 3 eV on Cu)", "program": "dft"}, "notes": ["The remaining notes are on the crystal's structure and ground state.", "In our tests on ten oxides and oxychlorides of divalent Cu, the gap in r²SCAN with a U missed measured ones by 0.4 eV on average, and was from 1.0 too narrow to 0.4 too wide.", "r²SCAN+U can choose the wrong magnetic order, or give one to a crystal that really has none."], "caution": "The crystal's structure or ground state is in some doubt; see the notes after the results.", "structure": {"cell": {"a": 6.015, "b": 6.884, "c": 9.101}, "sites": [["Cu", "4a", 0, 0, 0], ["Cu", "4c", 0.1866, 0.25, 0.2557], ["O", "4c", 0.1491, 0.25, 0.9982], ["O", "8d", 0.0627, 0.5657, 0.7887], ["H", "4c", 0.2987, 0.25, 0.9578], ["H", "8d", 0.0768, 0.0473, 0.7244], ["Cl", "4c", 0.1465, 0.25, 0.5586]], "relaxed_in": "r²SCAN+U (U = 3 eV on Cu)", "starting_structure": "a measured one from the Crystallography Open Database"}, "ground_state": {"method": "r²SCAN+U", "program": "dft", "energy_above_hull_meV_per_atom": 0, "magnetic_order": "ferrimagnetic", "kind_of_order_is_decided_in_this_method": false}, "notes_on_the_results": {"notes": ["The DFT code has no result, since this run didn't finish.", "The remaining notes are on the crystal's structure and ground state.", "The magnetic order is undecided, since the lowest states are too close to rank with confidence.", "The gap depends on the order: in r²SCAN+U and on the same k-points, another state, with opposed spins and no net moment, has a gap that is 0.09 eV wider.", "In its magnetic order, a distortion shifts atoms by up to 0.01 Å, which is averaged out in the structure that is given."]}, "run_times": {"this_calculation": ["r²SCAN+U single point with Bader charges, stopped by an error, 3 runs (36 atoms, 96 k-points, spin-polarised): 4.9 to 24 min each on 16 vCPUs (Intel Xeon), summing to 37 min."]}}